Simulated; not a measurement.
{"formula": "SbSeI", "space_group": "Pnma", "property": "the optical frequencies, with the atoms that move in each", "method": {"name": "lattice dynamics at Γ, starting from the crystal as relaxed in MS2", "program": "VASP 6.6.1", "run_in": "MS2", "as_run": ["VASP calculated the vibrations at Γ from displacements in MS2, for the relaxed crystal."], "in_general": "The harmonic frequencies at the zone centre of the primitive cell are calculated in the ground state's own method and magnetic order, for a metal or an insulator. They leave out the longitudinal shift, anharmonicity and the rest of the zone, so they can't show that a crystal is stable. Against 15 or more crystals' measurements, r²SCAN's and HSE06's highest frequency was typically 2 or 3% off, more if soft. Our DFT code gives the force constants, or VASP the forces on displaced atoms, from which our own scripts take them. The scripts impose the crystal's symmetry and the acoustic sum rule, and find the modes."}, "notes": ["VASP calculated the vibrations at Γ from displacements in MS2, for the relaxed crystal."], "structure": {"cell": {"a": 8.848, "b": 4.119, "c": 10.808}, "sites": [["Sb", "4c", 0.1106, 0.25, 0.1305], ["Se", "4c", 0.3346, 0.25, 0.4603], ["I", "4c", 0.0306, 0.25, 0.6832]], "relaxed_in": "MS2", "starting_structure": "a measured one from the Crystallography Open Database"}, "values": {"lowest_optical_vibration_at_Γ_in_cm⁻¹": 21, "highest_vibration_at_Γ_without_the_longitudinal_shift_in_cm⁻¹": 216}, "notes_on_the_results": {"notes": ["Optical vibrations at Γ in cm⁻¹, each with the element that has the largest share of its kinetic energy: 21 (59% Sb), 29 (46% I), 37 (75% I), 41 (76% I), 41 (56% Sb), 42 (53% Sb), 47 (96% Sb), 51 (87% Sb), 53 (91% I), 55 (71% I), 58 (63% I), 61 (57% I), 64 (55% I), 66 (95% I), 72 (90% I), 93 (46% Sb), 99 (54% I), 101 (55% Sb), 103 (60% I), 114 (37% Sb), 121 (42% Se), 125 (76% Se), 125 (78% Se), 134 (96% Se), 136 (95% Se), 169 (62% Se), 176 (61% Se), 181 (55% Se), 183 (52% Sb), 206 (70% Se), 210 (70% Se), 213 (57% Se), 216 (60% Se). In a polar crystal these are the transverse frequencies.", "Each element's frequency in cm⁻¹, if one of its atoms moved in every primitive cell, all in step, with the other atoms held, as a root mean square over sites and directions: Sb 114, Se 149 and I 69. The root mean square of all the frequencies at Γ, with the three acoustic ones as zero, is 115 cm⁻¹."]}, "run_times": {"this_calculation": ["VASP, MS2 forces in one displaced cell for Γ phonons, 12 runs (12 atoms, 40 k-points): 2.6 to 8.2 min each on 16 vCPUs, summing to 54 min."]}}